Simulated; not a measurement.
{"formula": "NaTbO2", "space_group": "I4_1/amd", "property": "relaxed structure and formation energy", "method": {"name": "r²SCAN", "program": "our DFT code", "known_error": "On compounds of trivalent lanthanides with 4f in the core in our tests, it missed measured volumes by 1.5% and five formation enthalpies by 0.1 eV per atom on average. Its competing phases and elements may have used any of our builds. Put on one zero, their energies agreed within 0.13 meV per atom in nine of ten, but about one magnetic run in fifty ended in another state."}, "notes": ["A learned potential took the relaxation's first steps, and DFT finished it. No distortion of lower symmetry was looked for, except any that an order of spins or orbitals brings, so the crystal may be unstable against one.", "The hull is built from a list of measured and predicted phases of these elements, in the same method. Most of those were relaxed by a learned potential and then loosely by DFT, which in a few left the potential's cell as it was.", "The formation energy is relative to bcc Na, hcp Tb (taken without spin, though weak 5d moments would lower that metal by about 20 meV per atom in r²SCAN with 4f frozen) and O₂ molecules.", "Tb is calculated as trivalent, with its 4f electrons held in the core, so their moment and levels are left out. Its PAW file is pslibrary's, regenerated with an added f projector that was set by agreement with VASP.", "Holding 4f in the core leaves false steps in formation energy from one lanthanide to the next. In our tests against measurement, and relative to La₂O₃, the sesquioxides in plain r²SCAN are bound too weakly by 0.4 eV for each Pr, 0.25 for Nd and 0.1 for Sm, and too strongly by up to 0.1 for Tb to Er and 0.2 for Tm. Gd's and Lu's, with 4f in the valence, are 0.15 and 0.2 too weak on that scale. The steps are smaller in alloys. The energy above the hull mostly cancels these steps. A frozen 4f shell overstates the lanthanides' contraction. In our r²SCAN tests against measured cells, insulators' volumes were typically 2% too large with Pr or Nd and 1 to 2% too small with Dy to Tm, against 0.5% too large with Y, La or Lu. Tb's filled 4f level can really lie above the anions' bands, and narrow the gap greatly. Tb₂O₃'s measured optical gap is 3.8 eV (quoted by Gillen et al., arXiv:1208.0503), while in our test HSE06 gave 5.1 with Tb's 4f shell frozen.", "The gap in r²SCAN is usually too narrow, unless a real 4f level lies inside it."], "values": {"formation_energy_eV_per_atom": -3.046, "energy_above_hull_meV_per_atom": 0, "band_gap_eV": 4.73, "gap_is_direct": false, "least_direct_gap_eV": 4.74, "density_g_per_cm3": 6.46, "volume_Å3_per_atom": 13.76, "magnetic_order_without_4f_moments": "none", "dimensions_of_bonding": 3, "is_polar": false, "nearest_neighbours_Å": {"Tb–O": 2.3, "Na–O": 2.32}, "neighbours": {"Na": "6 O (4 at 2.32 and 2 at 2.88 Å) [NaO₆ octahedron, uneven bonds, angles 83 to 97°]", "Tb": "6 O (2 at 2.30 and 4 at 2.32 Å) [TbO₆ octahedron, angles 83 to 97°]", "O": "3 Tb (1 at 2.30 and 2 at 2.32 Å) and 3 Na (2 at 2.32 and 1 at 2.88 Å)"}, "shortest_distances_of_other_pairs_Å": {"Na–Tb": 3.26, "Na–Na": 3.47, "Tb–Tb": 3.47}, "lowest_mixture_of_other_formulas": [{"formula": "Tb2O3", "space_group": "Ia-3", "share_of_atoms": 0.625, "formation_energy_eV_per_atom": -3.871, "structure_is_from": "the Materials Project"}, {"formula": "Na2O", "space_group": "Fm-3m", "share_of_atoms": 0.375, "formation_energy_eV_per_atom": -1.356, "structure_is_from": "the Materials Project"}], "energy_above_that_mixture_meV_per_atom": -118}, "structure": {"origin_choice": 2, "cell": {"a": 4.612, "c": 10.349}, "sites": [["Na", "4a", 0, 0.75, 0.125], ["Tb", "4b", 0, 0.25, 0.375], ["O", "8e", 0, 0.25, 0.1529]], "relaxed_in": "r²SCAN", "before_relaxation": {"source": "a calculated one from the Materials Project", "space_group": "I4_1/amd", "origin_choice": 2, "cell": {"a": 4.607, "c": 10.316}, "sites": [["Na", "4a", 0, 0.75, 0.125], ["Tb", "4b", 0, 0.25, 0.375], ["O", "8e", 0, 0.25, 0.1526]]}}, "notes_on_the_results": {"notes": ["Through its 6 O, Na shares edges with 4 Na and 8 Tb, and corners with 4 Na (Na–O–Na 166°) and 2 Tb. Through its 6 O, Tb shares edges with 8 Na and 4 Tb, and corners with 2 Na and 4 Tb (Tb–O–Tb 166°).", "Only estimates put some other structures of this formula higher, so one may still be lower. They rest on stored DFT results in VASP's r²SCAN, shifted by a fit to the scale of our DFT code's r²SCAN. Only the shift depends on structures that a learned potential relaxed. The nearest are in space groups C2/c and R-3m, and are estimated to lie about 5 and 15 meV per atom higher.", "The relaxed crystal is itself among the listed phases, one from the Materials Project, and the Materials Project or the COD lists a sample in its space group.", "No moments survive from a start with parallel spins.", "The band gap is indirect, from the zone-boundary point k = (0, 0, 1) to Γ. The least direct gap lies at Γ. Here k is in the reciprocal axes of the conventional cell."]}, "run_times": {"relaxation_and_ground_state": ["Our DFT code, r²SCAN single point, 2 runs (8 atoms): 6 s (75 k-points, spin-polarised) and 7 s (400 k-points) on 4 vCPUs (AMD EPYC).", "Our DFT code, r²SCAN relaxation (8 atoms, 75 k-points, 5 steps): 8 s on 4 vCPUs (AMD EPYC).", "Our DFT code, r²SCAN single point with band energies, 3 runs (8 atoms, 75 k-points): from 5 s (bands at 5 k-points) to 6 s (bands at 11 k-points) on 4 vCPUs (AMD EPYC), summing to 17 s.", "Together these used 2.5 vCPU-minutes."]}}